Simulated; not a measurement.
{"formula": "Ca12Al14O33", "space_group": "I-4", "property": "the electronic and static permittivities, Born charges and optical vibrations at Γ", "method": {"name": "the dielectric response, starting from the crystal as relaxed in r²SCAN+D4", "program": "our DFT code", "run_in": "r²SCAN+D4", "as_run": ["Our DFT code calculated the response to a field by perturbation theory in r²SCAN, and the vibrations at Γ from displacements in r²SCAN+D4, for the relaxed crystal."], "by_quantity": ["birefringence: r²SCAN, of the electrons alone, at long wavelengths; in size", "electronic permittivity: r²SCAN", "refractive index: r²SCAN, of the electrons alone, at long wavelengths"], "in_general": "Perturbation theory gives the electronic permittivity and, except in most magnets, the Born charges. Where it can't take the ground state's functional, another stands in. Harmonic vibrations give the ions' part. Against measurements, r²SCAN's electronic permittivity was typically 5% off (HSE06's 2%), at worst 31% high or 66% low, and the top frequency 3%. Across 120 crystals, r²SCAN's static permittivity was typically 4% off below 20, and 21% above. Our DFT code gives the electrons' response and force constants. A repeat uses VASP. Our own scripts take slopes where runs give only forces or Berry phases, impose symmetry and sum rules, find the modes, and apply Gonze and Lee's formulas.", "caveats": ["The real crystal has an extra oxide ion in a sixth of its cages, at random. This is an ordered model of it."]}, "notes": ["Our DFT code calculated the response to a field by perturbation theory in r²SCAN, and the vibrations at Γ from displacements in r²SCAN+D4, for the relaxed crystal."], "caution": "Some of these results are doubtful; see the notes after them.", "values": {"electronic_permittivity": "2.68 (in r²SCAN)", "static_permittivity": null, "refractive_index": "1.638 (in r²SCAN)", "birefringence": "0.006 (in r²SCAN)", "lowest_optical_vibration_at_Γ_in_cm⁻¹": 34, "highest_vibration_at_Γ_without_the_longitudinal_shift_in_cm⁻¹": 939, "highest_vibration_at_Γ_with_the_longitudinal_shift_in_cm⁻¹": 941}, "structure": {"cell": {"a": 11.974, "c": 11.877}, "sites": [["Ca", "4e", 0, 0, 0.321], ["Ca", "4f", 0, 0.5, 0.5146], ["Ca", "8g", 0.1111, 0.2469, 0.1225], ["Ca", "8g", 0.1354, 0.7545, 0.6232], ["Al", "2a", 0, 0, 0], ["Al", "2c", 0, 0.5, 0.25], ["Al", "8g", 0.0164, 0.7691, 0.8566], ["Al", "8g", 0.0182, 0.7304, 0.3924], ["Al", "8g", 0.126, 0.2504, 0.6257], ["O", "2b", 0, 0, 0.5], ["O", "8g", 0.0355, 0.1915, 0.7233], ["O", "8g", 0.0374, 0.3082, 0.5249], ["O", "8g", 0.0584, 0.5971, 0.341], ["O", "8g", 0.0596, 0.8931, 0.9209], ["O", "8g", 0.0677, 0.3183, 0.9364], ["O", "8g", 0.069, 0.1937, 0.3065], ["O", "8g", 0.1472, 0.7112, 0.8156], ["O", "8g", 0.1536, 0.7796, 0.4276]], "relaxed_in": "r²SCAN+D4", "starting_structure": "a calculated one from the Alexandria database"}, "notes_on_the_results": {"notes": ["Electronic permittivity ε∞, with the ions held: 2.68 in the plane of a and b and 2.70 along c, with a mean of 2.68. Well below the gap and above the vibrations, the mean gives a refractive index of 1.638, and the birefringence is 0.006, with the higher index for a field along c.", "Born charges in e, as means over directions, with their range over an element's sites: Ca +2.17 to +2.27, Al +2.42 to +2.55, O −2.15 to −1.82.", "The static permittivity is too unsure to count as a result. It rests on a polar vibration so soft, at 34 cm⁻¹, that a small error in the forces would change it by more than a fifth. As calculated, the static permittivity would be 21.5 in the plane of a and b and 6.78 along c, with a mean of 16.6. The polar vibrations' mean frequency, weighted by what each adds and taken over inverse squares, is only roughly 41 cm⁻¹.", "Optical vibrations at Γ, without the longitudinal shift, run from 34 to 939 cm⁻¹, and number 174. The lowest one's kinetic energy is 74% O and 21% Ca, and the highest one's 74% O and 26% Al. With the field that a long polar wave brings, the highest frequency in any direction is 941 cm⁻¹."], "on_the_method": {"caveats": ["The static permittivity is too unsure to count as a result. It rests on a polar vibration so soft, at 34 cm⁻¹, that a small error in the forces would change it by more than a fifth."]}}, "run_times": {"this_calculation": ["Our DFT code, r²SCAN+D4 finite-difference Γ-point phonons with their ground state (59 atoms, 3×3×3 k-mesh): 23 min on 16 vCPUs (AMD EPYC).", "Our DFT code, r²SCAN DFPT permittivity and Born charges with their ground state (59 atoms, 3×3×3 k-mesh, further k-points of its own for the field's response): 2.6 min on 16 vCPUs (Intel Xeon).", "Together these used 6.8 vCPU-hours."]}}